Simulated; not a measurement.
{"formula": "CaCuNiF6", "space_group": "P4_2nm", "property": "relaxed structure and formation energy", "method": {"name": "r²SCAN+U (U = 3 eV on Cu and 2.4 eV on Ni)", "program": "dft", "known_error": "On oxides, oxysalts and halides of mono- and divalent Cu in our tests, each left out of the fit of its elements' energies, it missed measured formation enthalpies by 0.02 eV per atom on average. Its competing phases and elements may have used one too. Put on one zero, their energies agreed within 0.13 meV per atom in nine of ten, but about one magnetic run in fifty ended in another state."}, "notes": ["A learned potential took the relaxation's first steps, and DFT finished it. No distortion of lower symmetry was looked for, except any that an order of spins or orbitals brings, so the crystal may be unstable against one.", "The hull is built from a list of measured and predicted phases of these elements, in the same method. Most of those were relaxed by a learned potential and then loosely by DFT, which in a few left the potential's cell as it was.", "The energies of the metals with a U, and of O₂, F₂ and Cl₂, each have a shift that is fitted to measured formation enthalpies.", "In our tests on fluorides of Cr and Co, the method favoured the metal's higher valence by about 0.2 eV per metal atom, which bears on the energy above the hull.", "A label such as F1 counts that element's sites, in the structure's order.", "The formation energy is relative to fcc Ca, Cu's fitted energy, Ni's fitted energy and F₂'s fitted energy.", "Our list of phases has no other structure of this formula, so none was compared.", "In our tests on five chlorides and bromides, the gap in r²SCAN with a U was up to 1.5 eV too narrow. We have tested no fluoride, whose gap may be several eV too narrow.", "r²SCAN+U can choose the wrong magnetic order, or give one to a crystal that really has none.", "Where Cu is beyond divalent, the gap and the moments can be false: r²SCAN with a U gave both to LaCuO₃, whose films are paramagnetic metals (Wang et al., arXiv:2504.07369, 2025)."], "caution": "Some of these results are doubtful; see the notes after them.", "structure": {"cell": {"a": 4.807, "c": 9.785}, "sites": [["Ca", "2a", 0, 0, 0], ["Cu", "2a", 0, 0, 0.3307], ["Ni", "2a", 0, 0, 0.6674], ["F", "4c", 0.1801, 0.1801, 0.5053], ["F", "4c", 0.2153, 0.2153, 0.8207], ["F", "4c", 0.2099, 0.2099, 0.1772]], "relaxed_in": "r²SCAN+U (U = 3 eV on Cu and 2.4 eV on Ni)", "before_relaxation": {"source": "a calculated one from the Alexandria database", "space_group": "P4_2nm", "cell": {"a": 4.889, "c": 9.832}, "sites": [["Ca", "2a", 0, 0, 0], ["Cu", "2a", 0, 0, 0.3314], ["Ni", "2a", 0, 0, 0.6669], ["F", "4c", 0.1796, 0.1796, 0.5026], ["F", "4c", 0.2073, 0.2073, 0.8202], ["F", "4c", 0.2077, 0.2077, 0.1775]]}}, "values": {"formation_energy_eV_per_atom": -2.757, "energy_above_hull_meV_per_atom": 71, "band_gap_eV": 2.53, "gap_is_direct": false, "least_direct_gap_eV": 2.63, "density_g_per_cm3": 4.06, "volume_Å3_per_atom": 12.56, "magnetic_order": "antiferromagnetic", "kind_of_order_is_decided_in_this_method": true, "net_moment_μB_per_formula_unit": 0.0, "dimensions_of_bonding": 3, "is_polar": true, "nearest_neighbours_Å": {"Cu–F": 1.94, "Ni–F": 1.97, "Ca–F": 2.17}, "neighbours": {"Ca": "6 F (2 at 2.17, 2 at 2.25 and 2 at 2.28 Å) [CaF₆ octahedron, angles 79 to 101°]", "Cu": "6 F (2 at 1.94, 2 at 2.07 and 2 at 2.10 Å) [CuF₆ octahedron, angles 71 to 101°]", "Ni": "6 F (2 at 1.97, 2 at 2.00 and 2 at 2.10 Å) [NiF₆ octahedron, angles 75 to 98°]", "F1": "1 Ni at 2.00 Å, 1 Cu at 2.10 Å and 1 Ca at 2.17 Å", "F2": "1 Cu at 1.94 Å, 1 Ni at 2.10 Å and 1 Ca at 2.28 Å", "F3": "1 Ni at 1.97 Å, 1 Cu at 2.07 Å and 1 Ca at 2.25 Å"}, "shortest_distances_of_other_pairs_Å": {"Ca–Cu": 3.24, "Ca–Ni": 3.25, "Cu–Ni": 3.29}, "lowest_mixture_of_other_formulas": [{"formula": "CaCuF4", "space_group": "I4/mcm", "share_of_atoms": 0.667, "formation_energy_eV_per_atom": -3.088, "structure_is_from": "the Materials Project"}, {"formula": "NiF2", "space_group": "P4_2/mnm", "share_of_atoms": 0.333, "formation_energy_eV_per_atom": -2.309, "structure_is_from": "the Materials Project"}], "energy_above_that_mixture_meV_per_atom": 71}, "notes_on_the_results": {"notes": ["Through its 6 F, Ca shares edges with 1 Cu and 1 Ni, and corners with 4 Cu and 4 Ni. Through its 6 F, Cu shares edges with 1 Ca and 1 Ni, and corners with 4 Ca and 4 Ni. Through its 6 F, Ni shares edges with 1 Ca and 1 Cu, and corners with 4 Ca and 4 Cu.", "Occupations of the d shells' natural orbitals, out of 1 for each spin, with U = 3 eV on Cu and 2.4 eV on Ni: Cu, majority 1.00, 0.99 × 4 and minority 1.00 × 3, 0.99, 0.18; Ni, majority 1.00 × 4, 0.99 and minority 1.00 × 3, 0.10, 0.09.", "The electrons with a U may settle in several states, and this is the lowest that a search found in this cell.", "The band gap is indirect, from X to M. The least direct gap lies at a point near k = (0.28, 0.28, 0.05). Here k is in the reciprocal axes of the conventional cell."]}, "run_times": {"relaxation_and_ground_state": ["The learned potential PET-OMat, first guess at the structure, which DFT may not use (18 atoms): 7 s on 4 vCPUs (AMD EPYC).", "r²SCAN+U single point, 16 runs: from 15 s (18 atoms, 75 k-points, light settings) to 55 s (36 atoms, 32 k-points, spin-polarised, light settings) on 4 vCPUs, summing to 10 min.", "r²SCAN+U single point, 8 runs (spin-polarised): from 22 s to 29 s (both of those: 36 atoms, 32 k-points, light settings) on 16 vCPUs (AMD EPYC), summing to 3.2 min.", "r²SCAN+U search for the lowest filling of the orbitals, 2 runs (18 atoms, 18 k-points, spin-polarised, light settings): 21 to 73 s each on 4 vCPUs.", "r²SCAN+U relaxation, 3 runs (18 atoms, 75 k-points, spin-polarised, 5 steps): 17 to 29 s each on 16 vCPUs (AMD EPYC), summing to 64 s.", "r²SCAN+U single point with band energies, 3 runs (18 atoms, 192 k-points, spin-polarised): from 32 s (bands at 26 k-points) to 40 s (bands at 66 k-points) on 16 vCPUs (AMD EPYC), summing to 1.8 min.", "Together these used 2.4 vCPU-hours."]}}